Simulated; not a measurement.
{"formula": "CaMg2Bi2", "space_group": "P-3m1", "property": "point defect", "of": {"defect": "La on Ca's site"}, "method": {"name": "HSE06 supercell at one k-point, with the atoms held where r²SCAN+rVV10 left them after a search in PBEsol, and corrected for its size", "program": "VASP 6.6.1, with our DFT code for the band gap and the permittivities, and pydefect 0.10.1 for the correction", "known_error": "Twenty donors' levels were 0.13 eV from measured ones on average, but the eight deeper than 0.1 eV were 0.3 off and the worst 1.2."}, "notes": ["Charges from +1 to −1 were calculated, in a supercell of 50 atoms whose images lie 11.2 Å apart. There, at one mean-value k-point, away from Γ, VASP relaxed eight defect structures with PBEsol, and then, with r²SCAN+rVV10, the best at each charge that the defect held. A relaxation stops, often at its first step in the second functional, once it is predicted to gain under 4 meV more in the first or 8 meV in the second, and that gain is counted. One that runs out of steps may have up to 50 meV left. The size correction (after Kumagai and Oba) uses a static permittivity of 16.1 to 18.0 by axis.", "Only the nearest neighbours are listed, so longer bonds may be left out.", "The remaining notes are on the crystal's structure and ground state.", "The ground state's two gaps alone don't show whether spin–orbit coupling has inverted the bands.", "Without spin–orbit coupling, the gap in r²SCAN+rVV10 of a compound of Pb, Bi or Po can be far wider than the real one, as it is in PbTe and Bi₂Te₃.", "With spin–orbit coupling a gap in r²SCAN+rVV10 is usually too narrow, unless the bands are inverted, so it needn't be nearer the real one than the gap without."], "caution": "Some of these results are doubtful; see the notes after them.", "structure": {"cell": {"a": 4.735, "c": 7.652}, "sites": [["Ca", "1a", 0, 0, 0], ["Mg", "2d", "1/3", "2/3", 0.3715], ["Bi", "2d", "1/3", "2/3", 0.7591]], "relaxed_in": "r²SCAN+rVV10", "starting_structure": "a measured one from the Crystallography Open Database"}, "values": {"host_band_gap_eV": 1.12, "stable_charges": null, "transition_levels": [{"charges": "+1/0", "above_valence_band_eV": null, "below_conduction_band_eV": null}]}, "ground_state": {"method": "r²SCAN+rVV10", "program": "our DFT code", "energy_above_hull_meV_per_atom": 0, "magnetic_order": "none"}, "notes_on_the_results": {"notes": ["VASP then ran HSE06 on two of the defect's structures and on the perfect cell, with the atoms held. Those are the states that were stable in r²SCAN or might become so, and the hybrid hasn't tested any other charge. The valence-band top is the perfect cell's highest level, moved by r²SCAN's step from its k-point to the true top, and the gap of 1.1 eV is HSE06's by our DFT code. These values leave out spin–orbit coupling, which narrows the ground state's gap by 0.58 eV.", "The study in r²SCAN has these doubts. At a charge of 0 the electron settles on La, whose empty 4f levels r²SCAN puts too low, so that charge's energy and levels aren't settled. The hybrid ran only on its structures, so a level beside a charge of 0 isn't settled here either.", "A carrier is widely spread in the hybrid. In so small a cell its exchange with itself and the size correction then make its level too deep, so that isn't settled.", "As the Fermi level rises through the gap, the defect's charge seems to go from +1 to 0. (+1/0) isn't settled, and came out 0.95 eV above the valence-band top and 0.16 eV below the conduction-band bottom. No negative state was found to be stable in the gap.", "Counting from the valence-band top, the study from r²SCAN+rVV10's energies, in the same gap, has (+1/0) at 0.94 eV. Not all of that study's levels are settled.", "At a charge of +1, it has 6 Bi at 3.31 Å and 6 Mg at 3.96 Å, where Ca had 6 Bi at 3.30 Å and 6 Mg at 3.94 Å. At a charge of 0, with one unpaired electron and 37% of the atoms' spin on one La, it has 6 Bi at 3.31 to 3.34 Å and 6 Mg at 3.92 to 3.98 Å, where Ca had 6 Bi at 3.30 Å and 6 Mg at 3.94 Å.", "At a charge of 0 a carrier has a wide orbital, which in so small a cell gains up to 0.09 eV too much by exchange with itself, so it may be bound that much less.", "Where La has a partly filled d or f shell, its levels are less sure, since its structures and spins are r²SCAN's, and a hybrid too can misplace such a shell. At a charge of −1 the extra electrons spread widely from each of the search's usual starting structures that settled in PBEsol, whose conduction band lies too low. So four distorted starting structures were relaxed again at a k-point where that band lies 0.36 eV higher. None gave a settled structure with those electrons localised in the gap. A DX centre isn't ruled out."]}, "run_times": {"this_property": ["Our DFT code, r²SCAN single point, 2 runs (5 atoms): 6 s (75 k-points) and 9 s (288 k-points) on 4 vCPUs (Intel Xeon).", "Our DFT code, r²SCAN single point with band energies, 3 runs (5 atoms): from 6 s (75 k-points, bands at 25 k-points) to 10 s (75 k-points, bands at 68 k-points) on 4 vCPUs, summing to 22 s.", "Our DFT code, HSE06 single point (5 atoms, 144 k-points): 21 s on 16 vCPUs (AMD EPYC).", "Our DFT code, r²SCAN DFPT Γ-point phonons, permittivity and Born charges with their ground state (5 atoms, 196 k-points, further k-points of its own for the field's response): 39 s on 16 vCPUs (AMD EPYC).", "pydefect, finite-size charge corrections, 8 runs: 2 to 4 s each on 4 vCPUs, summing to 24 s.", "Its runs, timed or not, include those on the perfect crystal, and the semilocal search for the defect's structures."]}}